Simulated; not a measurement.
{"formula": "TaIr3", "space_group": "Pm-3m", "property": "core-level shift in X-ray photoemission", "of": {"line": "Ir 4f", "reference": "iridium, in space group 225"}, "method": {"name": "r²SCAN without spin–orbit coupling, with a core electron lifted to the Fermi level on one atom in a supercell of 32 atoms, and the valence electrons relaxed (ΔSCF). Our own script subtracts the reference crystal's result", "program": "VASP 6.6.1", "known_error": "In our tests on 43 lines of metals it missed the measured shifts by 0.3 eV on average, and Pd's and Pt's in intermetallics were about 0.6 too high."}, "notes": ["A positive shift is a higher binding energy than the reference's. The initial-state part is from the level's depth in the ground state, and the screening part is positive where the hole is screened less well than in the reference. Satellites, vibrations and surfaces are left out.", "The level's depth is from the crystal's own cell, and the screening part from two runs of the supercell with the same settings, with the hole and without. There the hole's atom is a species of its own, and the others may have softer PAW files.", "The reference was calculated at its measured structure."], "structure": {"cell": {"a": 3.898}, "sites": [["Ta", "1a", 0, 0, 0], ["Ir", "3c", 0, 0.5, 0.5]], "relaxed_in": "r²SCAN", "starting_structure": "a measured one from the Crystallography Open Database"}, "values": {"binding_energy_from_the_fermi_level_eV": 60.54, "binding_energy_shift_eV": -0.26, "initial_state_part_eV": -0.45, "screening_part_eV": 0.19, "counted_from": "the Fermi level", "reference_counted_from": "the Fermi level"}, "ground_state": {"method": "r²SCAN", "program": "our DFT code", "energy_above_hull_meV_per_atom": 0, "magnetic_order": "none"}, "run_times": {"this_property": ["VASP, r²SCAN ground state with its core levels, 2 runs: 13 s (1 atom, 24×24×24 k-mesh) and 41 s (4 atoms, 3,456 k-points) on 16 vCPUs.", "VASP, r²SCAN ΔSCF core-level binding energy from a ground state and a core-hole run, 2 runs: 2.9 min (32 atoms, 54 k-points) and 4.0 min (27 atoms, 4×4×4 k-mesh) on 16 vCPUs.", "Together these used 2.1 vCPU-hours.", "Its runs, timed or not, include those on its reference."]}}